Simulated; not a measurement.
{"material": "amorphous Ge₁₅Se₈₅", "family": "infrared chalcogenide glasses", "design": {"base": "Se", "second": "Ge", "second_percent": 15, "third": null, "third_percent": 0, "fourth": null, "fourth_percent": 0}, "nominal_atomic_percent": {"Ge": 15.0, "Se": 85.0}, "method": "One cell of this glass, which learned potentials quenched from the melt and DFT then relaxed. One cell's values scatter about the glass's. The melts were cooled under a load, which was chosen to bring six trial glasses near their measured densities. So fast a quench leaves more disorder than a real glass has, and the composition may really crystallise or unmix. VASP then calculated the cells in r²SCAN+rVV10 at one k-point, without spin. A cell counts as relaxed if no force is over 0.15 eV/Å. A learned potential proposes how the ions follow a strain or a field, and directions in which it slides are pinned. That can leave one cell's modulus a fifth too high. The moduli are Voigt's averages, an upper bound. Neighbours are counted within 0.4 Å of the sum of their covalent radii but not across four-membered rings, and their means are over the atoms. The mean bond length averages each kind of bond's median. The formation energy is from the elements' crystals and molecules, whose runs had their own cutoff and k-meshes, with no correction. The electrons' responses are plain r²SCAN's. The spectrum is of independent electrons on a finer mesh, with the empty bands raised by HSE06's shift. Tauc's line is fitted where α is 100,000 to 400,000 per cm. The index is at 1550 nm, from that spectrum alone. The index leaves out the defects' absorption, below the Tauc gap or under 0.25 eV in r²SCAN. A nearly gapless cell's index can be a fifth from the others'.", "check_against_measurements": {"summary": "Against measurements on chalcogenide films and glasses, this method's mean error, and its root-mean-square error in a change, were: density 3% low and 4% (32 cases, and 1 with no value); Young's modulus 14% low and 20% (32 cases); index 7% high and 11% (18 cases); dielectric constant κ 4% high and 24% (8 cases, and 2 with no value); Tauc gap 22% low and 29% (27 cases). Over amorphous materials of all sorts, they were 1% high and 2% for 50 bond lengths, and 1% high and 13% for 53 coordination numbers. Between like materials the Tauc gap did no better than predicting no change. There were too few cases to judge dielectric constant κ. No formation energy or thermal conductivity was compared.", "properties": {"density": {"bar": "met", "least_change_taken_as_resolved": "10%"}, "Young's modulus": {"bar": "missed, with an error in a change of 20%, against a bar of 13% and 44% for predicting no change", "least_change_taken_as_resolved": "22%"}, "refractive index": {"bar": "missed, with an error in a change of 11%, against a bar of 3.5% and 22% for predicting no change", "least_change_taken_as_resolved": "13%"}, "mean bond length": {"bar": "missed, with an error in a change of 2.7% among films, against a bar of 2% and 22% for predicting no change", "least_change_taken_as_resolved": "4%"}, "mean coordination number": {"bar": "missed, with an error in a change of 13% (15% among films), against a bar of 10% and 69% for predicting no change", "least_change_taken_as_resolved": "17%"}}, "failed": {"Tauc gap, between like materials": "an error in a change of 29%, against a bar of 9% and 24% for predicting no change"}}, "atoms_in_the_cell": {"Ge": 15, "Se": 85}, "density_g_per_cm3": 4.264, "youngs_modulus_gpa": 13.852, "mean_coordination": 2.3, "mean_bond_length_angstrom": 2.373, "formation_energy_ev_per_atom": -0.043, "bulk_modulus_gpa": 10.209, "shear_modulus_gpa": 5.437, "failures": [], "structure_from_the_learned_potential": {"cubic_cell_side_angstrom": 14.569, "positions_angstrom": {"Ge": [[13.823, 11.351, 8.824], [4.118, 6.35, 13.797], [8.377, 7.655, 3.787], [2.682, 6.412, 1.94], [1.156, 9.153, 9.648], [1.256, 11.685, 0.519], [13.086, 12.474, 2.617], [5.783, 8.852, 5.872], [7.637, 1.566, 2.126], [8.686, 8.055, 0.373], [10.539, 14.172, 2.751], [7.644, 13.48, 11.639], [13.978, 5.096, 11.61], [3.054, 1.74, 3.58], [11.409, 7.616, 11.83]], "Se": [[10.983, 10.505, 6.861], [14.251, 9.884, 0.82], [4.78, 12.262, 14.54], [7.74, 3.458, 3.561], [10.277, 0.439, 7.404], [9.659, 1.795, 5.556], [8.905, 6.281, 1.941], [11.659, 4.418, 4.136], [9.051, 4.734, 9.508], [10.889, 8.939, 0.358], [5.501, 10.802, 4.518], [9.684, 14.208, 10.714], [7.041, 9.575, 1.164], [1.138, 4.067, 12.937], [11.081, 7.979, 9.507], [7.663, 9.011, 7.367], [4.981, 6.155, 1.452], [7.847, 12.115, 7.557], [5.868, 5.699, 7.789], [5.14, 8.114, 12.519], [0.663, 13.012, 7.873], [8.22, 14.091, 3.284], [10.896, 9.743, 12.74], [11.041, 1.778, 1.944], [3.392, 3.172, 8.784], [9.258, 1.883, 0.413], [12.482, 2.634, 13.562], [13.734, 10.242, 3.086], [3.235, 13.844, 13.775], [1.474, 0.684, 5.034], [6.768, 8.437, 9.51], [3.69, 8.352, 6.934], [3.573, 11.762, 5.515], [10.632, 13.556, 12.87], [8.34, 9.956, 3.098], [1.89, 6.92, 10.002], [0.088, 9.507, 7.549], [3.299, 10.177, 9.889], [8.583, 12.58, 13.62], [4.406, 14.557, 2.746], [4.194, 3.576, 4.638], [2.042, 8.071, 3.541], [2.788, 6.813, 5.443], [5.482, 1.372, 1.133], [6.309, 11.947, 10.431], [6.232, 2.586, 5.175], [9.999, 5.852, 12.664], [8.085, 7.213, 12.829], [0.42, 13.55, 1.736], [8.126, 14.516, 8.122], [1.035, 1.988, 11.886], [1.898, 2.731, 1.721], [11.089, 5.734, 8.858], [6.011, 0.619, 11.797], [11.13, 12.433, 1.25], [3.374, 10.88, 1.318], [4.253, 4.11, 12.953], [0.489, 0.375, 9.2], [1.911, 7.043, 14.342], [3.472, 9.808, 12.208], [12.102, 3.622, 11.464], [13.462, 1.84, 8.27], [5.197, 1.683, 8.231], [0.048, 3.339, 6.873], [6.51, 3.676, 13.675], [7.765, 4.31, 7.582], [1.589, 12.41, 12.817], [11.034, 3.582, 6.265], [6.233, 6.962, 4.499], [7.36, 2.562, 11.822], [4.794, 4.801, 9.687], [7.723, 10.046, 10.87], [14.215, 10.413, 11.003], [14.344, 2.29, 4.812], [12.19, 13.733, 4.411], [4.422, 14.106, 8.516], [4.293, 13.872, 6.089], [9.93, 7.381, 5.591], [1.349, 4.677, 2.896], [11.477, 11.696, 8.848], [13.881, 0.833, 13.111], [9.407, 11.905, 5.84], [11.937, 6.692, 4.601], [0.105, 5.554, 9.378], [13.562, 7.149, 12.699]]}}, "structure_relaxed_by_dft": {"cubic_cell_side_angstrom": 14.483, "positions_angstrom": {"Ge": [[13.621, 11.32, 8.806], [4.066, 6.282, 13.665], [8.331, 7.517, 3.765], [2.698, 6.401, 1.932], [1.141, 9.161, 9.587], [1.29, 11.577, 0.552], [13.057, 12.335, 2.696], [5.765, 8.8, 5.785], [7.601, 1.521, 2.082], [8.638, 7.943, 0.341], [10.462, 14.009, 2.714], [7.839, 13.539, 11.706], [13.916, 5.01, 11.464], [3.037, 1.702, 3.575], [11.339, 7.525, 11.678]], "Se": [[10.872, 10.507, 6.838], [14.211, 9.759, 0.898], [4.811, 12.176, 14.351], [7.708, 3.357, 3.588], [10.247, 0.509, 7.562], [9.604, 1.643, 5.542], [8.866, 6.158, 1.909], [11.592, 4.36, 3.928], [8.984, 4.681, 9.361], [10.864, 8.763, 0.344], [5.513, 10.745, 4.408], [9.913, 14.252, 10.858], [7.04, 9.509, 1.151], [1.057, 3.982, 12.917], [11.006, 7.912, 9.35], [7.645, 8.981, 7.28], [4.999, 6.159, 1.383], [7.743, 12.2, 7.471], [5.741, 5.661, 7.742], [5.091, 7.972, 12.29], [0.458, 13.031, 7.797], [8.126, 13.925, 3.191], [10.873, 9.637, 12.662], [11.006, 1.691, 1.918], [3.212, 3.173, 8.726], [9.222, 1.906, 0.382], [12.22, 2.741, 13.425], [13.764, 10.118, 3.184], [3.299, 13.801, 13.632], [1.479, 0.647, 5.045], [6.675, 8.52, 9.428], [3.677, 8.374, 6.882], [3.536, 11.711, 5.295], [10.85, 13.412, 12.972], [8.341, 9.827, 3.091], [1.942, 6.942, 9.939], [0.025, 9.508, 7.506], [3.296, 10.209, 9.817], [8.726, 12.508, 13.645], [4.365, 14.439, 2.685], [4.193, 3.511, 4.656], [2.002, 8.044, 3.544], [2.731, 6.793, 5.449], [5.436, 1.393, 1.107], [6.39, 12.052, 10.555], [6.199, 2.446, 5.189], [9.934, 5.736, 12.485], [8.023, 7.107, 12.7], [0.476, 13.423, 1.797], [8.105, 0.058, 8.259], [0.944, 1.841, 12.001], [1.875, 2.704, 1.734], [11.034, 5.663, 8.695], [6.166, 0.744, 11.759], [11.092, 12.168, 1.35], [3.443, 10.921, 1.375], [4.227, 4.001, 12.917], [0.23, 0.479, 9.133], [1.886, 7.009, 14.247], [3.517, 9.782, 12.106], [12.013, 3.582, 11.245], [13.223, 2.005, 8.122], [5.047, 1.637, 8.297], [14.471, 3.385, 6.686], [6.481, 3.716, 13.717], [7.625, 4.265, 7.49], [1.609, 12.358, 12.766], [10.686, 3.675, 6.04], [6.166, 6.844, 4.487], [7.445, 2.73, 11.831], [4.693, 4.706, 9.651], [7.686, 10.04, 10.852], [14.114, 10.384, 10.974], [14.239, 2.237, 4.679], [12.112, 13.679, 4.417], [4.277, 13.962, 8.369], [4.354, 13.78, 5.935], [9.899, 7.259, 5.554], [1.372, 4.673, 2.909], [11.257, 11.546, 8.903], [13.525, 0.839, 13.159], [9.342, 12.03, 5.821], [11.927, 6.589, 4.554], [0.233, 5.504, 9.265], [13.485, 7.049, 12.568]]}}, "run_times": ["melt and quench on a learned NEP in LAMMPS, and an anneal on PET-MAD-S 1.6, 6 runs (100 atoms): 834 to 2,710 s each on 4 vCPUs (AMD EPYC, Intel Xeon).", "r²SCAN+rVV10 relaxation in VASP, 6 runs (100 atoms): 252 to 1,054 s each on 16 vCPUs (AMD EPYC, Intel Xeon).", "r²SCAN response to a field in VASP, 4 runs (100 atoms): 1,170 to 2,705 s each on 16 vCPUs (AMD EPYC, Intel Xeon).", "r²SCAN+rVV10 force constants in VASP, 4 runs (100 atoms): 428 to 719 s each on 16 vCPUs (AMD EPYC, Intel Xeon).", "r²SCAN+rVV10 elastic constants in VASP, 6 runs (100 atoms): 674 to 1,394 s each on 16 vCPUs (AMD EPYC, Intel Xeon).", "HSE06 levels in VASP, 4 runs (100 atoms): 200 to 323 s each on 16 vCPUs (AMD EPYC).", "r²SCAN optical spectrum in VASP, 4 runs (100 atoms): 406 to 716 s each on 16 vCPUs (AMD EPYC, Intel Xeon)."]}